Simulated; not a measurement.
{"formula": "HfO2", "space_group": "Pca2_1", "property": "point defect", "of": {"defect": "Sn on Hf's site"}, "method": {"name": "HSE06 supercell at one k-point, with the atoms relaxed from where r²SCAN left them after a search in PBEsol, and corrected for its size, with r²SCAN's changes of energy in a larger supercell of 192 atoms", "program": "VASP 6.6.1, with our DFT code for the band gap and the permittivities, and pydefect 0.10.1 for the correction", "known_error": "This sort of defect wasn't checked systematically, but donors' levels deeper than 0.1 eV were 0.3 eV from measured ones on average, and anion vacancies' 0.5 eV; those tests had no larger supercell and no relaxation in the hybrid. This method failed a later check on impurities of many sorts, though it would have passed without the cases in Ge. It missed 11 of 52 measured levels, and we allowed at most a fifth. With each missed one put at a band edge, it was off by 17% of the gap on average, and a guess of mid-gap by 24%. That leaves out 54 more, which it hadn't settled or hadn't been run for. Of the 33 in hosts other than Ge it missed 2, and was off by 9%, against that guess's 24%."}, "notes": ["Charges from +2 to −2 were calculated, in a supercell of 96 atoms whose images lie 10.5 Å apart. There, at one mean-value k-point, away from Γ, VASP relaxed 45 defect structures with PBEsol, and then, with r²SCAN, the best at each charge that the defect held. A relaxation stops, often at its first step in the second functional, once it is predicted to gain under 4 meV more in the first or 8 meV in the second, and that gain is counted. One that runs out of steps may have up to 50 meV left. The size correction (after Kumagai and Oba) uses a static permittivity of 19 to 24 by axis.", "VASP then relaxed the perfect cell and five of the defect's structures in HSE06, on the same lattice. The perfect cell's atoms moved by up to 0.01 Å, which gained 0.02 eV, and the defect's structures were given the same moves beforehand. The valence-band top is the perfect cell's highest level, moved by r²SCAN's step from its k-point to the true top, and the gap of 6.1 eV is HSE06's by our DFT code. These values leave out spin–orbit coupling, which narrows the ground state's gap by 0.05 eV.", "An electron that might trap itself beside it wasn't sought.", "The remaining notes are on the crystal's structure and ground state.", "The gap in r²SCAN is typically 20 to 30% too narrow, by our tests."], "caution": "Some of these results are doubtful; see the notes after them.", "values": {"stable_charges": null, "transition_levels": null}, "structure": {"cell": {"a": 5.247, "b": 5.031, "c": 5.06}, "sites": [["Hf", "4a", 0.0325, 0.233, 0], ["O", "4a", 0.133, 0.43, 0.3602], ["O", "4a", 0.2321, 0.9611, 0.7499]], "relaxed_in": "r²SCAN", "starting_structure": "a calculated one from the Materials Project"}, "ground_state": {"method": "r²SCAN", "program": "our DFT code", "energy_above_hull_meV_per_atom": 20, "magnetic_order": "none"}, "notes_on_the_results": {"notes": ["With r²SCAN, VASP also relaxed the states that are stable or nearly so in a larger supercell, of 192 atoms whose images lie 14.3 Å apart, and corrected them likewise. That changed their energies by +0.02 eV at +2, +0.02 eV at +1, 0.00 eV at 0, −0.02 eV at −1 and −0.07 eV at −2. HSE06 wasn't run in that cell, and its energies at those charges are given the same changes.", "Its levels in HSE06 aren't settled, since the study in r²SCAN, with self-interaction taken out, traps a hole on it, and the hybrid binds it less than that study does, and by under 0.6 eV if at all, starting from a structure from that study.", "Counting from the valence-band top, the study from r²SCAN's energies, in the same gap, has (+2/+1) unsettled at 0.15 eV; (+1/0) at 0.54 eV; (0/−2) at 4.38 eV. That study's energy at a charge of +1 isn't plain r²SCAN's, whose self-interaction tends to spread a carrier. The trapped hole's energy is taken from its orbital, as calculated in the same structure without that carrier. Not all of that study's levels are settled.", "These further numbers aren't settled. By HSE06's own states, at +2, +1, 0, −1 and −2, the metastable (+1/0) lies 0.25 eV above the valence-band top, (+2/0) lies 0.51 eV above the valence-band top and (0/−2) lies 1.69 eV below the conduction-band bottom.", "This defect has settled charges or levels only in r²SCAN, so no other functional confirms them. The defect wasn't calculated in DD-RSH-CAM.", "Across a series of dopants on Hf's site in this crystal, r²SCAN, HSE06 and DD-RSH-CAM mostly agree on the trend of the levels that all three give as values. Among 10 dopants, 29 pairs of those levels have the same charges and lie at least 5% of the gap apart in some functional, and all three put 26 of these pairs in the same order. That leaves out any level that one of them doesn't settle, on which they may agree less. On whether a dopant can turn positive, negative, both or neither anywhere in the gap, they agree for 10 of the 10 whose stable charges all three give.", "The remaining notes are on the crystal's structure and ground state.", "The crystal lies 20 meV per atom above another structure of this formula, a measured one (COD 1528988) in space group P2_1/c."]}, "run_times": {"this_property": ["Our DFT code, r²SCAN single point (12 atoms, 96 k-points): 13 s on 4 vCPUs (AMD EPYC).", "Our DFT code, HSE06 single point with band energies (12 atoms, 36 k-points, bands at 10 k-points): 60 s on 16 vCPUs (AMD EPYC).", "Our DFT code, r²SCAN single point with band energies (12 atoms, 128 k-points, bands at 4 k-points): 17 s on 4 vCPUs (AMD EPYC).", "Our DFT code, r²SCAN DFPT Γ-point phonons, permittivity and Born charges with their ground state (12 atoms, 96 k-points, further k-points of its own for the field's response): 32 s on 16 vCPUs (AMD EPYC).", "pydefect, finite-size charge corrections, 58 runs: 2 to 6 s each on 4 vCPUs, summing to 3.2 min.", "Its runs, timed or not, include those on the perfect crystal, and the semilocal search for the defect's structures."]}}